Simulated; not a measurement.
{"formula": "Ag3PSe4", "space_group": "Pmn2_1", "property": "Seebeck coefficient against doping and temperature", "of": {"carriers": "holes"}, "method": {"name": "Boltzmann equation at a constant relaxation time, on HSE06's bands with spin–orbit coupling, as our own script fitted them to its levels and r²SCAN's", "program": "The DFT code and BoltzTraP2 26.3.1", "known_error": "In our tests on 16 doped crystals with gaps under 1 eV in r²SCAN, it missed 66 measured coefficients by 20 μV/K in the median, and nine in ten by under 70."}, "notes": ["BoltzTraP2 interpolated the bands from 173 k-points that symmetry leaves distinct, and misses further points near the edges by about 3 meV.", "Each mass is that of one parabolic band with as many holes and the same conductivity or Seebeck coefficient.", "The values without an axis are for grains of all orientations side by side.", "While one sign of carrier conducts, the coefficient depends on how the relaxation time changes with energy, and not on its length. The second set of values has scattering in proportion to the density of states, which in doped crystals missed measurements by more, nearly always falling short, and sometimes had the wrong sign.", "The highest power factor is sought among the dopings of 10¹⁷ to 10²¹ per cm³ that give the coefficient the carriers' own sign, and leave the Fermi level within 0.5 eV of the gap.", "Doping only moves the Fermi level in the static crystal's bands, which is crude at 10²¹ per cm³. Phonon drag and polarons are left out, and whether the crystal can be so doped or so heated isn't calculated.", "The remaining notes are on the crystal's structure and ground state.", "r²SCAN puts Cu's and Ag's filled d levels too high, so such a compound's gap is typically 0.6 to 1.1 eV too narrow, and can close."], "caution": "Some of these results are doubtful; see the notes after them.", "values": {"net_doping_per_cm3": [1e+18, 1e+19, 1e+20, 1e+21], "seebeck_coefficient_microvolt_per_K": {"300 K": [606, 409, 219, 72], "600 K": [694, 496, 300, 117], "900 K": [732, 535, 338, 144]}, "seebeck_coefficient_with_scattering_by_density_of_states_microvolt_per_K": {"300 K": [549, 352, 165, 45], "600 K": [642, 445, 250, 83], "900 K": [634, 492, 296, 111]}, "seebeck_coefficient_by_axis_microvolt_per_K": {"a": {"300 K": [610, 412, 222, 72], "600 K": [696, 497, 301, 116], "900 K": [732, 535, 337, 142]}, "b": {"300 K": [617, 420, 231, 104], "600 K": [723, 524, 329, 143], "900 K": [753, 560, 362, 163]}, "c": {"300 K": [596, 398, 207, 60], "600 K": [681, 482, 287, 107], "900 K": [723, 527, 329, 140]}}, "conductivity_over_relaxation_time_1e18_per_ohm_m_s": {"300 K": [0.025, 0.25, 2.4, 20], "600 K": [0.021, 0.21, 2.1, 18], "900 K": [0.018, 0.18, 1.8, 16]}, "conductivity_over_relaxation_time_by_axis_1e18_per_ohm_m_s": {"a": {"300 K": [0.048, 0.48, 4.7, 41], "600 K": [0.042, 0.42, 4.1, 36], "900 K": [0.036, 0.36, 3.5, 31]}, "b": {"300 K": [0.0056, 0.056, 0.55, 5.8], "600 K": [0.0057, 0.057, 0.57, 5.9], "900 K": [0.0055, 0.055, 0.55, 5.3]}, "c": {"300 K": [0.021, 0.21, 2.0, 15], "600 K": [0.017, 0.16, 1.6, 13], "900 K": [0.013, 0.13, 1.3, 11]}}, "undoped_seebeck_coefficient_microvolt_per_K": {"900 K": -562}, "undoped_seebeck_coefficient_with_scattering_by_density_of_states_microvolt_per_K": {"900 K": -752}, "undoped_seebeck_coefficient_by_axis_microvolt_per_K": {"a": {"900 K": -426}, "b": {"900 K": -741}, "c": {"900 K": -575}}, "undoped_conductivity_over_relaxation_time_1e18_per_ohm_m_s": {"900 K": 0.0014}, "undoped_conductivity_over_relaxation_time_by_axis_1e18_per_ohm_m_s": {"a": {"900 K": 0.0018}, "b": {"900 K": 0.0013}, "c": {"900 K": 0.0012}}, "undoped_carriers_of_each_sign_per_cm3": {"900 K": 1.1e+16}, "fermi_level_below_the_valence_band_top_eV": {"300 K": [-0.12, -0.06, 0.01, 0.13], "600 K": [-0.3, -0.18, -0.05, 0.11], "900 K": [-0.5, -0.32, -0.13, 0.08]}, "conductivity_mass_in_electron_masses": {"300 K": [1.1, 1.1, 1.2, 1.4], "600 K": [1.3, 1.3, 1.3, 1.5], "900 K": [1.5, 1.6, 1.6, 1.8]}, "seebeck_mass_in_electron_masses": {"300 K": [2.4, 2.4, 2.4, 2.5], "600 K": [2.4, 2.4, 2.4, 2.2], "900 K": [2.1, 2.1, 2.1, 1.9]}, "highest_power_factor_over_relaxation_time_1e10_W_per_m_K2_s": {"300 K": 14, "600 K": 28, "900 K": 35}, "doping_at_that_power_factor_per_cm3": {"300 K": 3e+20, "600 K": 5e+20, "900 K": 6e+20}, "seebeck_coefficient_at_that_power_factor_microvolt_per_K": {"300 K": 137, "600 K": 166, "900 K": 182}, "gap_of_these_bands_eV": 1.4}, "structure": {"cell": {"a": 7.959, "b": 7.343, "c": 6.674}, "sites": [["Ag", "2a", 0, 0.1622, 0], ["Ag", "4b", 0.2045, 0.2793, 0.3778], ["P", "2a", 0, 0.7984, 0.4077], ["Se", "2a", 0, 0.0645, 0.5694], ["Se", "2a", 0, 0.8105, 0.0744], ["Se", "4b", 0.2252, 0.6372, 0.5032]], "relaxed_in": "r²SCAN", "starting_structure": "a calculated one from the Materials Project"}, "ground_state": {"method": "r²SCAN", "program": "dft", "energy_above_hull_meV_per_atom": 2, "magnetic_order": "none"}, "notes_on_the_results": {"notes": ["The bands are r²SCAN's, corrected by a fit to HSE06's own levels at 38 k-points. Near the edges the fit misses a point that is left out of it by about 3 meV, on average.", "The bands have a gap of 1.40 eV, against a gap of 0.83 eV in r²SCAN with spin–orbit coupling.", "Within 0.3 eV of their top, the valence bands have maxima at a point near k = (0, 0.08, 0.35) (2 valleys, with one spin), at a point near k = (0, 0, 0.37) (2 valleys, with one spin) and at the zone-boundary point k = (0, 0, 0.5) (one valley, with one spin, 0.05 eV lower). Here k is in the reciprocal axes of the conventional cell. Valleys with a barrier of under 15 meV between them count as one. Where the coupling parts the spins, a valley that is named for a point may lie beside it.", "At 900 K and light doping, the undoped crystal's own electrons and holes shrink the second set's values, which then hang on the gap.", "The undoped values hang on the gap, and the coefficient above all on the assumption that electrons and holes have the same relaxation time. At 900 K they hold only for a perfect crystal, since a real one's defects can outnumber so few carriers. At 900 K the coefficient can be tens of μV/K off, since the sums count no state over 18 kT from the Fermi level. At 300 and 600 K the gap is too wide for the sums to give them.", "The remaining notes are on the crystal's structure and ground state.", "The crystal's relaxation moved far from the starting structure."]}, "run_times": {"this_property": ["r²SCAN+SOC single point with band energies, 7 runs (16 atoms, 48 k-points): from 45 s (bands at 9 k-points) to 90 s (bands at 47 k-points) on 16 vCPUs (AMD EPYC), summing to 7.8 min.", "Gaussian-process model of a hybrid's correction to the bands, 3 runs: 2 s each on 4 vCPUs (AMD EPYC), summing to 6 s.", "HSE06+SOC single point with band energies, 5 runs (16 atoms, 3×3×3 k-mesh, bands at 6 k-points, light settings): 6.2 to 7.9 min each on 16 vCPUs (AMD EPYC), summing to 35 min.", "BoltzTraP2, band interpolation and Boltzmann transport (16 atoms, 18 bands, 173 irreducible k-points): 4 s on 4 vCPUs (AMD EPYC).", "BoltzTraP2, band interpolation and search for valleys (16 atoms, 18 bands, 173 irreducible k-points): 2 s on 4 vCPUs (AMD EPYC).", "Together these used 11 vCPU-hours."]}}